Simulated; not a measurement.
{"formula": "Sr2Cu3AuAl4", "space_group": "P-4m2", "property": "plasma frequency and Fermi velocity", "method": {"name": "r²SCAN", "program": "The DFT code and BoltzTraP2 26.3.1", "known_error": "In our tests on 28 metals, its plasma frequencies missed the measured ones by 13% in the median and were mostly too high, most of all in the magnets Fe and FeSn, at 1.7 and 2.6 times the measured."}, "notes": ["BoltzTraP2 interpolated the bands from 252 irreducible k-points. The sums over the Fermi surface are at 300 K, without spin–orbit coupling. The plasma frequency is Drude's, unscreened. All electrons are taken to have one mean free path λ, which isn't calculated. Correlations that make electrons heavier are left out."], "structure": {"cell": {"a": 4.339, "c": 10.471}, "sites": [["Sr", "2g", 0, 0.5, 0.2509], ["Cu", "1a", 0, 0, 0], ["Cu", "2g", 0, 0.5, 0.6269], ["Au", "1b", 0.5, 0.5, 0], ["Al", "1c", 0.5, 0.5, 0.5], ["Al", "1d", 0, 0, 0.5], ["Al", "2g", 0, 0.5, 0.8739]], "relaxed_in": "r²SCAN", "starting_structure": "a calculated one from the Alexandria database"}, "values": {"plasma_frequency_eV": 5.17, "rms_fermi_velocity_1e5_m_per_s": 6.77, "resistivity_times_mean_free_path_1e-16_ohm_m2": 12.9, "lowest_plasma_frequency_eV": 3.91, "highest_plasma_frequency_eV": 5.7, "resistivity_times_mean_free_path_along_best_axis_1e-16_ohm_m2": 10.3, "resistivity_times_mean_free_path_along_worst_axis_1e-16_ohm_m2": 26.2}, "ground_state": {"method": "r²SCAN", "program": "dft", "energy_above_hull_meV_per_atom": 108, "magnetic_order": "none"}, "notes_on_the_results": {"notes": ["The plasma frequency is 5.70 eV in the ab plane and 3.91 along c, with a root mean square of 5.17. On their own k-mesh, these sums have 0.44 states per eV and atom at the Fermi level.", "The resistivity times λ is 10.3 × 10⁻¹⁶ Ω m² in the ab plane and 26.2 along c, with a harmonic mean of 12.9."]}, "run_times": {"this_property": ["r²SCAN single point with band energies (10 atoms, 256 k-points, bands at 50 k-points): 30 s on 4 vCPUs (Intel Xeon).", "r²SCAN single point with band energies, 4 runs (10 atoms, 256 k-points): from 12 s (bands at 252 k-points) to 18 s (bands at 320 k-points) on 16 vCPUs, summing to 63 s.", "BoltzTraP2, band interpolation and Boltzmann transport, 3 runs (10 atoms, 8 bands): from 8 s (50 irreducible k-points) to 10 s (252 irreducible k-points) on 4 vCPUs (Intel Xeon), summing to 27 s.", "Together these used 21 vCPU-minutes."]}}